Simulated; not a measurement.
{"film": "amorphous In–Ga–Zn oxide (In:Ga:Zn = 2:1:1)", "defect": "one H in an oxygen vacancy", "series": "Single H atoms in oxygen vacancies in amorphous In–Ga–Zn oxide (In:Ga:Zn = 2:1:1), from site to site", "method": "Plane-wave PAW DFT in our DFT code, at the one k-point (¼, ¼, ¼) and at the film's own fixed lattice. r²SCAN found the structures, with the middle of a smooth cutoff at 330 eV in the searches and then at 540 eV. HSE06, DD-PBE0 and HISS are single points at those structures, at 510 eV. DD-PBE0 has 1/ε∞ = 0.267 of exact exchange, by the film's calculated ε∞, and HISS is a double range-separated hybrid. An even number of electrons was relaxed without spin, and then tested for a lower magnetic state in r²SCAN, but in the hybrids only at saddles with a narrow gap. \"HSE06, relaxed\" is no single point, but has each structure converged again in HSE06. At each charge DFT relaxed starting structures about the site, and for a full shell that stayed there a learned potential proposed more. The lowest form at the site was taken, which needn't be the lowest in the cell. Where hops were searched, it then settled, step by step, into any lower minimum that it reaches with its electrons kept, either over less than 0.2 eV or, if that minimum is no hop away, by a way no higher than its lowest hop. Values are for the settled form unless they say otherwise. Only forms with the H on metal were searched, and a hydroxyl beside trapped electrons may lie lower. Further electrons count as the defect's if a metal within 4.2 Å of the H has a good share of them, so their trap may be a new bond beside it. Some starts at −1 moved metals or an O by 1 to 3 Å to make room for one, and how fast such a form arises is unknown. The learned potential followed up only the first round of those starts, and only where that gave a new or lower form. A formation energy has the Fermi level at the conduction edge, counts O from ½O₂ and H from ½H₂ at rest, and has Kumagai and Oba's correction for a charge's images. A level (q/q′) is the Fermi level at which those charges tie. Levels are counted from the same method's conduction edge in the perfect cell, with its atoms at rest, so a negative one is in the gap and a positive one in the band. That edge is at Γ, from a 2×2×2 mesh. Electrons that spread over more than a quarter of the atoms are the band's, and give no value. Atoms' shares and charges, lengths and harmonic wavenumbers are r²SCAN's. A free energy adds the ideal gas and three modes for each atom that comes or goes, and no other change in the film's vibrations or edges. To see whether the glass itself had relaxed, each full shell's form was undone, with any missing O put back in the best of up to 25 holes. A form one hop away wasn't, and may include such a gain. It's the end of one of the lowest few hops, and others may end lower. In, Ga and Zn count as bonded to O within 2.65, 2.35 and 2.5 Å, and to H within 2.45, 2.2 and 2.25. A bond to O is broken or made if it passes that by 0.15 Å on both sides. Coordinates are in Å from the O, the vacant site, the H or the middle of two H.", "film's_making": "The film is modelled by 8 cubic, periodic and stoichiometric cells of 171 atoms, with no surface and no hydrogen of their own. A learned potential cooled each from a melt, at 10 K/ps from 1,900 to 700 K, at no pressure. r²SCAN relaxed the cells to zero pressure, though a cube keeps a shear stress of about 1 GPa, and aged them: it put a vacancy (neutral, and +2) or a proton at each O, or a hydride beside each metal atom, relaxed, undid that and relaxed again, and kept any form that was over 0.04 eV lower with no O–O or metal–metal bond. A wider search can still find lower ones. A sputtered or ALD film isn't made so, and its structure may differ.", "known_errors": "At 34 sites r²SCAN's search was repeated with twice the effort and another seed. Of their 60 forms, 49 kept their energy within 0.05 eV. Seven came out lower, by up to 0.4 eV (about 30% of r²SCAN's gap), and four higher, by up to 0.75. Forms in five compositions were relaxed again in cells eight times as large, in r²SCAN at the lower cutoff and with no new search. Some bare vacancies then gave their electrons to the band, and fell by 0.4 to 1.5 eV (30% of r²SCAN's gap or more), so the small cell can hold forms that a film wouldn't. They were all three neutral ones whose filled level lay within 0.3 eV of the conduction edge, three of 13 from there to 0.7, and seven of nine at +1 within 0.6, but none of 13 deeper forms. With electrons kept at the defect, 39 levels moved by 0.05 eV (root mean square; 4% of that gap), and 81 formation energies by 0.06, but 20 others, in which more than five atoms move over 0.5 Å, by 0.18 (15%). At the same structures, 16 r²SCAN levels differed in VASP by 0.04 eV, and 40 formation energies by 0.07 (root mean squares; 3 and 5% of the gap). From each method's conduction edge, 29 levels lay on average 0.57 eV higher in r²SCAN than in the RPA with G₀W₀'s edge, and 0.40 higher in HSE06 (19 and 14% of G₀W₀'s gap). DD-PBE0's and HISS's differed from the RPA's by 2 and 5% of it (root mean squares), though their gaps are 17% wider. Those tests were made before starts that rearrange the film were added at −1. With about twice the starts, that form's energy then stayed within 0.05 eV at 11 of 16 sites, fell at two, by up to 0.7 eV (about half of r²SCAN's gap), and rose at three, by up to 0.5. In cells eight times as large, 20 forms with two electrons trapped beside one H were relaxed again too. Five of the nine whose filled level lay over r²SCAN's conduction edge or within 0.3 eV of it gave them to the band, but none of 11 deeper ones. With their electrons kept, their levels moved by 0.05 eV (root mean square; 3% of r²SCAN's gap). ", "lab_check": "We found no measured thermodynamic level or formation energy of this defect in an amorphous film, so those and their trends with composition are unchecked. In crystalline ZnO, r²SCAN makes H on an O site a shallow donor, as is observed. Five of hydrogen's harmonic wavenumbers in crystalline ZnO and In₂O₃ were 5.3% from measured ones in r²SCAN (root mean square, with the stretches' anharmonicity taken out), which just misses our bar of 5%. This defect's two were 8% low and 5% high. HSE06's gap of amorphous InGaZnO₄ is 21% under measured ones, and DD-PBE0's and HISS's are 8 to 9% over.", "cell": {"atoms": "In36 Ga18 Zn18 O99", "side_Å": 13.11, "film's_density_g/cm³": 6.1}, "site": "cell 7, site 90 (InGa2), an O that was chosen at random, apart from its cell's others", "that_O_in_the_perfect_film": {"its_metals_(and_how_many_O_each_has)": "Ga at 1.86 Å (4 O), Ga at 1.90 Å (4 O), In at 2.05 Å (5 O)", "Bader_charge_e": -1.3, "electron's_potential_energy_over_the_mean_at_O_eV": -0.27, "atoms_within_3.5_Å_xyz": "O 0.00 0.00 0.00; Ga -1.24 0.05 1.39; Ga 0.60 -1.58 -0.86; In 1.25 1.53 -0.54; O 1.39 -2.37 0.61; O -2.78 -0.48 0.40; O -1.34 2.39 -0.80; O 1.18 -0.90 -2.46; O -0.71 -1.17 2.59; O -0.84 -2.56 -1.41; O -1.63 1.79 1.95; O 2.89 1.08 0.81; Zn -2.87 1.26 -0.78; Zn -2.56 -1.54 -1.42; O -2.52 0.12 -2.27"}, "cell's_gap_eV": {"r²SCAN": 1.35, "HSE06": 2.47, "DD-PBE0": 3.33, "HISS": 3.39, "HSE06, relaxed": 2.51}, "calculated_static_permittivity_in_the_correction": 13.8, "charges": [{"charge": "+1", "starting_structures": "27", "hydrogen_is": "H on metal", "hydrogen": [{"nearest_O_Å": 2.842, "its_metals": "In at 1.74 Å (4 O)", "Bader_charge_e": -0.36}], "from_the_chosen_site_Å": 0.35, "film's_change": {"furthest_move": "Ga by 0.84 Å", "move_over_0.5_Å": "2 Ga and 1 O", "bonds_broken": "1 In–O", "bonds_made": "1 In–O, 2 Ga–O and 1 Zn–O"}, "atoms_within_3.5_Å_xyz": "H 0.00 0.00 0.00; In 1.29 1.00 -0.58; Ga -1.62 -0.36 1.77; O -2.71 -0.81 0.31; O -0.40 -1.42 2.50; O -1.51 2.33 -0.84; O -1.63 1.46 2.05; Ga 0.98 -2.58 -1.31; O 1.49 -2.63 0.45; O 1.27 -1.23 -2.51; Zn -2.79 0.96 -0.86; O 2.93 0.76 0.80; O 1.00 3.02 0.58; O -2.38 -0.18 -2.33; Zn -2.43 -1.86 -1.51; O -0.78 -2.97 -1.61; O 1.01 2.58 -2.11", "H's_wavenumbers_cm⁻¹": [1673, 572, 518], "formation_energy_eV": {"r²SCAN": 2.87, "HSE06": 2.91, "DD-PBE0": 3.3, "HISS": 3.6, "HSE06, relaxed": 2.94}, "of_which_the_images'_correction_in_r²SCAN_eV": 0.05, "to_add_for_a_free_energy_eV": {"for its H, against 0.05 bar of H₂": {"100 °C": 0.28}, "note": "Those two gases can't be in equilibrium together. In H₂, water sets a far lower potential for O, which wasn't calculated."}}, {"charge": "0", "starting_structures": "7, of which 7 gave electrons to the conduction band", "no_form": "r²SCAN found none here, and the hybrids weren't tried."}, {"charge": "−1", "starting_structures": "66, of which 45 gave electrons to the conduction band, 3 went to another place or bonding and 2 trapped their charge elsewhere in the film", "hydrogen_is": "H on metal", "hydrogen": [{"nearest_O_Å": 2.602, "its_metals": "Ga at 1.71 Å (3 O), In at 1.95 Å (5 O)", "Bader_charge_e": -0.46}], "trapped_electrons": {"of_the_highest_filled_level": "In with 3 O has 19% (and gains 0.63 e), In with 4 O has 15% (and gains 0.41 e)", "closest_of_those_metals": "In–In at 2.86 Å, against 4.29 in the perfect film"}, "from_the_chosen_site_Å": 0.47, "film's_change": {"furthest_move": "In by 1.08 Å", "move_over_0.5_Å": "1 In, 1 Zn and 1 Ga", "bonds_broken": "2 In–O and 2 Zn–O", "bonds_made": "1 In–O, 1 Ga–O and 2 Zn–O"}, "atoms_within_3.5_Å_xyz": "H 0.00 0.00 0.00; Ga -1.31 -0.18 1.08; In 1.02 1.35 -0.97; O -1.21 2.04 -1.06; O -0.69 -1.39 2.23; O -1.77 1.53 1.60; O -2.76 -0.72 -0.01; O 1.24 -2.72 0.15; O 2.70 1.25 0.45; Ga 0.80 -2.46 -1.60; O 1.00 -1.03 -2.74; Zn -2.86 1.07 -1.13; O 0.92 3.24 0.22", "H's_wavenumbers_cm⁻¹": [1476, 893, 638], "trapped_electrons'_Kohn–Sham_level_eV": {"r²SCAN": -0.12, "HSE06": -0.66, "DD-PBE0": -1.43, "HISS": -1.14, "HSE06, relaxed": -0.78}, "formation_energy_eV": {"r²SCAN": 4.67, "HSE06": 4.41, "DD-PBE0": 4.1, "HISS": 4.58, "HSE06, relaxed": 4.35}, "of_which_the_images'_correction_in_r²SCAN_eV": 0.09, "to_add_for_a_free_energy_eV": {"for its H, against 0.05 bar of H₂": {"100 °C": 0.3}, "note": "Those two gases can't be in equilibrium together. In H₂, water sets a far lower potential for O, which wasn't calculated."}}], "level_(+1/−1)_from_the_conduction_edge_eV": {"r²SCAN": 0.9, "HSE06": 0.75, "DD-PBE0": 0.4, "HISS": 0.49, "HSE06, relaxed": 0.71}, "stable_charge_at_the_conduction_edge,_before_any_hop": {"r²SCAN": "+1", "HSE06": "+1", "DD-PBE0": "+1", "HISS": "+1", "HSE06, relaxed": "+1"}, "those_methods_agree_on_it": true, "formation_energy_of_this_site's_vacancy_with_no_H,_before_any_settling_elsewhere,_by_charge_eV": {"+2": {"r²SCAN": 2.97, "HSE06": 3.28, "DD-PBE0": 4.07, "HISS": 4.56, "HSE06, relaxed": 3.32}, "0": {"r²SCAN": 3.51, "HSE06": 3.32, "DD-PBE0": 3.37, "HISS": 3.81, "HSE06, relaxed": 3.31}}, "energy_of_filling_it_from_H₂,_for_each_H,_with_electrons_at_the_conduction_edge_eV": {"from charge 0 to +1": {"r²SCAN": -0.64, "HSE06": -0.42, "DD-PBE0": -0.08, "HISS": -0.22, "HSE06, relaxed": -0.37}, "from charge +2 to +1": {"r²SCAN": -0.1, "HSE06": -0.38, "DD-PBE0": -0.78, "HISS": -0.96, "HSE06, relaxed": -0.38}}, "notes": ["At charge −1, in r²SCAN, the highest filled level lies over the conduction edge or within 0.3 eV of it, so in a larger cell the band may take its electrons."], "note_on_the_runs": "A run of rough relaxations has up to four, with the time of all and the steps of the longest.", "run_times": ["rough r²SCAN relaxations of a search, in our DFT code, 13 runs (171 atoms): 77 to 528 s each on 8 vCPUs (AMD EPYC, Intel Xeon).", "relaxations with a learned potential, and not DFT, 2 runs (171 atoms): 4 to 7 s each on one shared H100.", "rough r²SCAN relaxations of a search, in our DFT code, 29 runs (171 atoms): 170 to 2,582 s each on 4 vCPUs (AMD EPYC, Intel Xeon).", "r²SCAN relaxation and single point, in our DFT code, 2 runs (171 atoms): 188 to 542 s each on 8 vCPUs (AMD EPYC, Intel Xeon).", "single points in HSE06, DD-PBE0, HISS, with the search for lower states, in our DFT code, 2 runs (171 atoms): 38 to 52 s each on one H200.", "HSE06 relaxation and single point, in our DFT code, 2 runs (171 atoms): 22 to 30 s each on one H200.", "r²SCAN force constants by finite differences, in our DFT code, 3 runs (171 atoms): 239 to 685 s each on 8 vCPUs (AMD EPYC, Intel Xeon).", "single points in HSE06, DD-PBE0, HISS, with the search for lower states, in our DFT code (171 atoms): 42 s on one H100.", "HSE06 relaxation and single point, in our DFT code (171 atoms): 32 s on one H100.", "the molecule O₂ in each method, in our DFT code (2 atoms): 291 s on 8 vCPUs (AMD EPYC).", "the molecule H₂ in each method, in our DFT code (2 atoms): 179 s on 8 vCPUs (AMD EPYC).", "r²SCAN relaxation and single point, in our DFT code (171 atoms): 12 s on one H200.", "single points in r²SCAN, HSE06, DD-PBE0, HISS, with the search for lower states, in our DFT code (171 atoms): 121 s on one H200.", "single points in HSE06, with the search for lower states, in our DFT code (171 atoms): 41 s on one H200."]}